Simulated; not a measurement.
{"formula": "MoSe2", "space_group": "P6_3/mmc", "property": "shifts of the vibrations at Γ with pressure", "method": {"name": "harmonic modes at Γ, from force constants by displacements in r²SCAN+rVV10, in cells with 2% less and more volume, with the shape and atoms relaxed", "program": "The DFT code, with our own scripts for the modes and their slopes", "known_error": "In our tests on 14 insulators without moments, half of 62 measured slopes, all under 10 cm⁻¹ per GPa, were met within 0.4, and nine in ten within 1.1."}, "notes": ["A Grüneisen parameter is −d ln ν/d ln V, and a slope is that times the frequency over the bulk modulus, both at zero pressure and 0 K.", "Under 50 cm⁻¹ neither a Grüneisen parameter nor a slope counts as a value, since a small error in the forces can change them much.", "In our tests, two codes' Grüneisen parameters differed by up to 0.15 for lines above 170 cm⁻¹, and mostly by up to 0.4 for those from 90 to 150, and none under 90 was compared. For a line near 90 cm⁻¹ that pressure softens fast, they were −5.9 and −4.4.", "Polar modes are taken at their transverse frequencies.", "The remaining notes are on the crystal's structure and ground state.", "A real form can lie above another if it is made at high pressure or temperature. DFT can also misrank two forms, as r²SCAN puts rutile above anatase, and hcp Co above bcc."], "caution": "Some of these results are doubtful; see the notes after them.", "structure": {"cell": {"a": 3.309, "c": 13.224}, "sites": [["Mo", "2b", 0, 0, 0.25], ["Se", "4f", "1/3", "2/3", 0.1248]], "relaxed_in": "r²SCAN+rVV10", "starting_structure": "a calculated one from the Materials Project"}, "values": {"highest_mode_slope_cm-1_per_GPa": 2.5, "highest_mode_gruneisen_parameter": 0.23, "least_gruneisen_parameter_of_modes_from_50_cm-1": 0.16, "modes": [{"frequency_cm-1": 18, "symmetry": "E2g", "allowed_in": "Raman", "gruneisen_parameter": null, "slope_cm-1_per_GPa": null, "kinetic_energy_and_motion": "Se 62%, Mo 38%"}, {"frequency_cm-1": 38, "symmetry": "B1g", "allowed_in": "neither Raman nor infrared", "gruneisen_parameter": null, "slope_cm-1_per_GPa": null, "kinetic_energy_and_motion": "Se 61%, Mo 39%"}, {"frequency_cm-1": 168, "symmetry": "E2u", "allowed_in": "neither Raman nor infrared", "gruneisen_parameter": 0.2, "slope_cm-1_per_GPa": 0.9, "kinetic_energy_and_motion": "Se 100%"}, {"frequency_cm-1": 169, "symmetry": "E1g", "allowed_in": "Raman", "gruneisen_parameter": 0.3, "slope_cm-1_per_GPa": 1.4, "kinetic_energy_and_motion": "Se 100%"}, {"frequency_cm-1": 244, "symmetry": "B2u", "allowed_in": "neither Raman nor infrared", "gruneisen_parameter": 0.16, "slope_cm-1_per_GPa": 1.1, "kinetic_energy_and_motion": "Se 100%"}, {"frequency_cm-1": 248, "symmetry": "A1g", "allowed_in": "Raman", "gruneisen_parameter": 0.42, "slope_cm-1_per_GPa": 3.1, "kinetic_energy_and_motion": "Se 100%"}, {"frequency_cm-1": 287, "symmetry": "E1u", "allowed_in": "infrared", "gruneisen_parameter": 0.19, "slope_cm-1_per_GPa": 1.6, "kinetic_energy_and_motion": "Mo 62%, Se 38%; stretches Mo–Se"}, {"frequency_cm-1": 287, "symmetry": "E2g", "allowed_in": "Raman", "gruneisen_parameter": 0.2, "slope_cm-1_per_GPa": 1.7, "kinetic_energy_and_motion": "Mo 62%, Se 38%; stretches Mo–Se"}, {"frequency_cm-1": 353, "symmetry": "A2u", "allowed_in": "infrared", "gruneisen_parameter": 0.16, "slope_cm-1_per_GPa": 1.7, "kinetic_energy_and_motion": "Mo 62%, Se 38%; stretches Mo–Se"}, {"frequency_cm-1": 356, "symmetry": "B1g", "allowed_in": "neither Raman nor infrared", "gruneisen_parameter": 0.23, "slope_cm-1_per_GPa": 2.5, "kinetic_energy_and_motion": "Mo 61%, Se 39%; stretches Mo–Se"}], "bulk_modulus_GPa": 34, "percent_change_of_axes_for_1_percent_of_volume": {"a": 0.09, "c": 0.82}}, "measured": ["Measured: bulk modulus 45.7 GPa.", "Measured: bulk modulus 45.7 GPa (2H, high-pressure X-ray diffraction)."], "ground_state": {"method": "r²SCAN+rVV10", "program": "dft", "energy_above_hull_meV_per_atom": 6, "magnetic_order": "none"}, "notes_on_the_results": {"notes": ["This crystal's measured slopes, matched by symmetry and frequency, are from Chen et al. (arXiv:1906.09923). A measured slope is often that of a straight line over several GPa, which can differ much from the slope at zero pressure, and from one experiment to another.", "The lowest frequency is too near zero to tell whether the crystal would distort, since for such a vibration a real one under 20 cm⁻¹ can't be told from an imaginary one.", "A separate calculation of its harmonic spectrum, by frozen waves, found no imaginary mode at its own wavevectors.", "The remaining notes are on the crystal's structure and ground state.", "The crystal lies 6 meV per atom above another structure of this formula, one from the Materials Project in space group R3m.", "At its size, the gap in r²SCAN+rVV10 is typically 20 to 40% too narrow, by our tests, and can be under half the real one."]}, "run_times": {"this_property": ["r²SCAN+rVV10 relaxation in a fixed cell, 5 runs (6 atoms, 363 k-points): from 6 s (1 step) to 10 s (3 steps) on 4 vCPUs (AMD EPYC), summing to 41 s.", "r²SCAN+rVV10 finite-difference Γ-point phonons with their ground state, 3 runs (6 atoms, 128 k-points): 16 to 22 s each on 16 vCPUs (AMD EPYC), summing to 56 s.", "Together these used 18 vCPU-minutes."]}}